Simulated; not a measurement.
{"formula": "TiNbMn2", "space_group": "P4/mmm", "property": "orbital make-up of the electronic states", "method": {"name": "r²SCAN, with Löwdin's projections of the states", "program": "our DFT code", "known_error": "In our tests on 61 crystals, our DFT code and VASP agreed within 0.05 eV on a centre and 1 point on a share nine times in ten, but another choice of orbitals often changes a share by 10 to 60% of itself, and typically moves a centre by 0.1 eV, or by 0.3 for an early metal's d and 0.7 for a metal's p."}, "notes": ["Our DFT code projects the states on free atoms' orbitals, made orthogonal by Löwdin's method, and our own script averages over energy, so counts and shares are approximate.", "A shell's centre is the mean energy of the middle 80% of its filled states, over all its element's atoms, and its marks are the means around their 10% and 90% points. Its count includes its share of the bonds, so a formally empty shell has one too.", "Energies are from the Fermi level, and states are counted down to −12 eV, or −17 for Ti 3d and Nb 4d. A shell may have gaps between its marks, so its centre is a mean and needn't be a level. Weight in a distant band can pull a mark far out, and the centre too.", "Densities of states are of both spins, and are converged to about 5%, except beside narrow peaks and in dips. Those at the Fermi level are averaged over about 0.1 eV, so beside a steep edge they take in its tail.", "The rest of the states lies in shells that aren't named, such as most elements' outer s, or in no orbital, as between the atoms. Most metals' empty p shells aren't projected on, so their neighbours' counts and shares take in part of that weight.", "The remaining notes are on the crystal's structure and ground state.", "r²SCAN can give a metal moments that are too large, or that the real one lacks, and can choose the wrong order."], "values": {"filled_shells": {"Ti 3d": {"electrons_per_atom": 2.9, "centre_eV": -1.75, "lower_mark_eV": -3.5, "upper_mark_eV": -0.5}, "Nb 4d": {"electrons_per_atom": 4.4, "centre_eV": -2.51, "lower_mark_eV": -4.0, "upper_mark_eV": -0.9}, "Mn 3d": {"electrons_per_atom": 6.0, "centre_eV": -1.61, "lower_mark_eV": -3.1, "upper_mark_eV": -0.5}}, "states_at_the_fermi_level_per_eV_per_atom": 0.51, "mean_states_per_eV_per_atom_in_ranges_from_the_fermi_level": {"−1.5 to 0 eV": 1.51, "−0.3 to 0 eV": 0.8, "0 to 0.3 eV": 0.42, "0 to 1.5 eV": 0.69}, "shares_at_the_fermi_level_percent": {"Mn 3d": 58, "Ti 3d": 14, "Nb 4d": 10, "the rest": 19}, "states_at_the_fermi_level_per_eV_per_atom_of_its_element": {"Ti 3d": 0.28, "Nb 4d": 0.19, "Mn 3d": 0.59}}, "structure": {"cell": {"a": 4.264, "c": 3.021}, "sites": [["Ti", "1a", 0, 0, 0], ["Nb", "1c", 0.5, 0.5, 0], ["Mn", "2e", 0, 0.5, 0.5]], "relaxed_in": "r²SCAN", "starting_structure": "a calculated one from the Open Quantum Materials Database"}, "ground_state": {"method": "r²SCAN", "program": "our DFT code", "energy_above_hull_meV_per_atom": 44, "magnetic_order": "ferrimagnetic"}, "notes_on_the_results": {"notes": ["Within 1.5 eV of the Fermi level the density of states, per eV and atom and averaged over about 0.1 eV, is highest (2.22) at −1.15 eV. It stays above half of that from −2.38 to −0.38 eV, which reaches beyond those 1.5 eV. Within 1.5 eV of the Fermi level it is lowest (0.26) at +0.70 eV.", "The remaining notes are on the crystal's structure and ground state.", "Another structure of this formula, one built by analogy with a form of TiTaMn₂, in space group Fm-3m, lies 9 meV per atom below the crystal."]}, "run_times": {"this_property": ["Our DFT code, r²SCAN single point with density of states (4 atoms, 768 k-points, 5,632-point k-mesh for the density of states, spin-polarised): 58 s on 4 vCPUs (AMD EPYC)."]}}